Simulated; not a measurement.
{"material": "amorphous SiO₂/largely crystalline HfO₂ with an oxide layer of 50% P and 50% Tc", "family": "dipole layers between amorphous silica and largely crystalline hafnia", "design": {"dopant": "P", "codopant": "Tc", "share": 50}, "added_cations_1e14_per_cm2": {"P": 3.63, "Tc": 3.63}, "method": "Learned potentials made this structure. NEP89 quenched the two films, and PET-MAD relaxed them, and then, with every mass set to 25 u, melted the middle of the stack at 5000 K, held it at 3200 K for 4.5 ps, cooled it to 1400 K in 9 ps and then to 100 K, and relaxed it. r²SCAN at 500 eV (PAW, Γ point, dipole correction) then relaxed it for up to 12 steps, towards 0.12 eV/Å. Atoms tagged 0 stayed where the potentials put them, and those tagged 2 moved as one body. The undoped stacks' and crystalline oxides' values were calculated beforehand in the DFT code, with the same PAW files. A threshold shift is the vacuum step of a blank, which is the same stack with a layer of HfO₂, less this stack's. In trials with P alone, no chain of bonds joined the silica to the hafnia in 3 of 16 cells. The shift of such a cell is that of two separate faces with the oxide between them, and not of a bonded gate stack. In trials with Tc alone, no chain of bonds joined the silica to the hafnia in 8 of 11 cells. The shift of such a cell is that of two separate faces with the oxide between them, and not of a bonded gate stack.", "check_against_measurements": "This method missed its check: for six elements, differences between mean shifts were 0.32 V off, where 0.25 was allowed and predicting no change gives 0.44. That supports a large change's direction, and not its size. The other quantities are unchecked. No measured shift was compared for P. No measured shift was compared for Tc.", "limits": "There is no silicon channel, gate metal or fixed charge, and the layer was put at the interface by hand. The potentials have no explicit long-range electrostatics. PET-MAD's energies favour large dipoles more than r²SCAN's do, so it probably exaggerates differences between layers. The slab's free faces can set its gap. The melt's height is fixed by an assumed volume for each oxide, which the added thickness mostly repeats.", "note": "This is one small glass. Its step scatters from glass to glass by 0.6 to 1.2 V, depending on the layer, so only the mean of many is a prediction. A state's shares are as the DFT code divides it among the atoms, and another division would give other shares.", "zero_of_the_shifts": "The blank only adds HfO₂ to HfO₂, which should shift nothing, yet its vacuum step lies 0.26 ± 0.05 V from that of the stack with no layer, for an unknown cause. So the zero of these shifts is unsure by about that much, and those from the blank were mostly more negative than the measured ones.", "r2SCAN": {"vacuum_step_hafnia_less_silica_eV": -3.571, "slab_gap_eV": 0.398, "highest_filled_state_shares": {"O": 0.93, "Si": 0.01, "Hf": 0.02, "P": 0.04, "Tc": 0.0}, "lowest_empty_state_shares": {"O": 0.46, "Si": 0.0, "Hf": 0.04, "P": 0.0, "Tc": 0.5}, "threshold_shift_V": 2.078, "largest_force_left_eV_per_angstrom": 0.119, "dopants": {"P": {"effective_coordination_number": 3.84, "oxygen_bond_angstrom": 1.54, "share_of_its_oxygens_on_Si": 0.0, "share_of_its_oxygens_on_Hf": 0.87}, "Tc": {"effective_coordination_number": 4.07, "oxygen_bond_angstrom": 1.738, "share_of_its_oxygens_on_Si": 0.0, "share_of_its_oxygens_on_Hf": 0.67}}, "Si_O_Si_bridges": 48, "oxygens_on_one_Si": 0, "O_O_bonds": 0}, "HSE06_on_that_structure": {"vacuum_step_hafnia_less_silica_eV": -3.773, "slab_gap_eV": 1.277}, "structure_from_the_learned_potentials": {"cell_angstrom": [10.5, 10.5, 31.0], "elements": "O Si Si O O Si Si O O Si O O Si O O O O O Si O O O O O O O O O Si O O Si O O O Si Si O O O Si O O O Si O O Si O O Si Si Si O Si O O O O Si O O Si Si Si O Si Si O O O O Hf Hf O Hf Hf O O O Hf Hf O O O O O O O O O O Hf O O O Hf Hf Hf O O O O O O Hf O Hf O O O O O O O O O Hf Hf Hf O O O Hf O O O Hf O O Hf Hf Hf O O Hf O O Hf O O Hf O Hf P O O O P O O O Tc O O O O Tc O O O O O O O O Tc O O P Tc O O P O O", "tags": "10001011111010010011000010101010111011110000100001011100011010100010011012111211221212221212222112122111222112121122222121111112121121222211112211111111111111111111111111111111", "positions_angstrom": [[10.276, 0.076, 9.775], [2.773, 7.508, 5.891], [5.548, 6.995, 6.695], [3.584, 1.217, 7.636], [2.581, 1.395, 9.978], [3.217, 6.475, 8.401], [10.382, 5.011, 10.412], [2.885, 2.835, 12.09], [4.435, 10.086, 9.726], [4.631, 9.769, 11.339], [8.236, 2.539, 9.001], [2.497, 7.604, 7.49], [2.453, 1.334, 11.604], [8.548, 8.969, 5.733], [0.393, 4.509, 6.469], [10.31, 8.975, 11.922], [6.854, 7.806, 7.207], [10.115, 5.268, 8.832], [3.952, 1.042, 9.18], [4.507, 8.177, 11.596], [9.142, 8.653, 8.303], [6.147, 5.694, 5.933], [2.276, 0.732, 5.503], [8.913, 0.657, 7.27], [1.355, 4.397, 10.677], [10.33, 0.14, 5.126], [0.922, 0.944, 11.989], [8.212, 4.478, 7.177], [10.222, 0.002, 11.416], [4.796, 1.503, 5.353], [9.18, 4.047, 10.934], [2.027, 4.667, 6.423], [3.069, 6.776, 9.948], [8.756, 0.394, 11.938], [5.158, 2.068, 9.564], [0.05, 9.358, 8.723], [5.302, 3.676, 9.356], [3.501, 0.184, 12.103], [6.105, 10.282, 11.808], [1.96, 7.684, 12.038], [6.69, 4.342, 6.634], [7.545, 0.778, 5.009], [4.416, 7.71, 5.738], [2.776, 3.269, 6.013], [7.34, 0.615, 11.194], [5.593, 3.934, 7.776], [2.401, 5.958, 5.455], [9.656, 5.201, 7.285], [9.346, 6.672, 6.674], [7.21, 2.222, 11.401], [8.824, 0.057, 5.738], [2.882, 4.233, 11.238], [0.607, 7.798, 11.184], [0.842, 8.266, 9.63], [1.202, 10.078, 5.831], [2.55, 5.073, 7.911], [4.798, 6.534, 8.055], [10.27, 6.418, 11.192], [3.422, 5.499, 12.108], [6.364, 1.635, 5.766], [6.602, 4.309, 10.103], [6.475, 1.238, 7.349], [7.853, 3.312, 10.397], [3.366, 1.736, 6.12], [7.773, 1.135, 8.332], [0.888, 9.844, 7.421], [3.348, 7.036, 11.55], [8.456, 7.984, 6.999], [6.737, 3.186, 5.521], [0.641, 4.252, 17.361], [7.437, 0.195, 9.606], [1.851, 8.677, 5.237], [6.775, 0.465, 20.701], [4.545, 2.17, 25.565], [1.449, 4.396, 20.077], [7.94, 1.888, 17.292], [2.79, 5.964, 20.36], [2.794, 1.022, 25.989], [7.252, 4.324, 20.149], [6.643, 1.736, 18.996], [2.791, 10.087, 24.461], [6.297, 10.086, 24.46], [2.583, 6.348, 18.411], [4.544, 3.423, 23.983], [10.371, 6.834, 18.842], [6.296, 8.713, 25.93], [9.794, 8.712, 25.941], [8.055, 8.675, 23.978], [10.376, 9.398, 18.784], [2.792, 6.274, 25.99], [9.15, 2.618, 15.787], [4.544, 0.698, 24.174], [9.792, 4.832, 24.466], [8.044, 5.951, 24.17], [6.295, 1.021, 25.988], [6.104, 8.39, 17.057], [7.95, 3.356, 21.869], [4.544, 7.42, 25.562], [4.39, 3.257, 21.824], [1.036, 8.674, 23.978], [8.046, 3.425, 23.981], [2.25, 1.742, 18.208], [6.341, 4.754, 22.339], [6.217, 9.844, 22.343], [1.043, 0.702, 24.172], [2.791, 4.834, 24.468], [4.543, 5.948, 24.175], [1.188, 3.428, 21.887], [4.429, 3.304, 17.207], [6.296, 3.462, 25.936], [2.794, 2.217, 22.123], [8.046, 0.701, 24.17], [0.144, 3.756, 13.678], [1.995, 10.421, 20.024], [1.043, 3.423, 23.986], [2.79, 8.714, 25.93], [6.294, 6.273, 25.988], [8.046, 2.168, 25.563], [6.294, 4.835, 24.465], [0.953, 6.152, 17.041], [4.545, 8.673, 23.978], [8.363, 9.823, 20.49], [6.125, 2.204, 21.805], [4.341, 7.719, 17.964], [0.538, 2.045, 20.637], [6.309, 1.568, 15.869], [4.471, 4.736, 20.267], [8.046, 7.42, 25.561], [8.007, 4.333, 13.871], [9.79, 3.46, 25.939], [4.579, 8.848, 21.769], [9.952, 0.322, 20.179], [1.041, 7.422, 25.562], [2.793, 4.833, 22.299], [9.791, 6.269, 25.99], [9.794, 10.082, 24.463], [9.794, 1.017, 25.991], [1.042, 5.949, 24.174], [0.775, 2.926, 18.721], [0.109, 9.634, 21.974], [7.767, 10.315, 17.363], [5.748, 3.526, 18.81], [2.794, 3.463, 25.941], [1.043, 2.168, 25.568], [9.871, 8.104, 18.161], [9.771, 4.243, 22.298], [2.621, 9.453, 22.378], [4.531, 6.305, 16.518], [1.253, 8.698, 22.313], [3.605, 1.571, 15.176], [9.631, 1.715, 18.496], [3.92, 4.204, 9.972], [9.401, 4.069, 14.756], [1.418, 7.375, 21.654], [9.79, 5.528, 15.614], [6.287, 9.374, 19.244], [2.218, 6.169, 15.512], [6.64, 6.062, 20.804], [4.166, 2.301, 19.763], [3.189, 8.263, 16.432], [10.365, 7.953, 16.725], [5.573, 7.06, 21.81], [5.11, 3.707, 14.474], [8.537, 1.643, 21.149], [3.823, 7.794, 20.134], [8.113, 6.779, 21.014], [4.87, 2.552, 15.652], [6.062, 6.482, 19.221], [8.275, 8.061, 18.244], [3.544, 7.005, 15.485], [3.327, 0.692, 19.3], [3.993, 10.154, 18.129], [7.125, 3.688, 17.44], [7.09, 9.096, 17.961], [4.537, 0.046, 20.657], [4.045, 7.313, 14.144]]}, "structure_after_r2SCAN": {"cell_angstrom": [10.5, 10.5, 31.0], "elements": "O Si Si O O Si Si O O Si O O Si O O O O O Si O O O O O O O O O Si O O Si O O O Si Si O O O Si O O O Si O O Si O O Si Si Si O Si O O O O Si O O Si Si Si O Si Si O O O O Hf Hf O Hf Hf O O O Hf Hf O O O O O O O O O O Hf O O O Hf Hf Hf O O O O O O Hf O Hf O O O O O O O O O Hf Hf Hf O O O Hf O O O Hf O O Hf Hf Hf O O Hf O O Hf O O Hf O Hf P O O O P O O O Tc O O O O Tc O O O O O O O O Tc O O P Tc O O P O O", "tags": "10001011111010010011000010101010111011110000100001011100011010100010011012111211221212221212222112122111222112121122222121111112121121222211112211111111111111111111111111111111", "positions_angstrom": [[10.284, 0.076, 9.779], [2.773, 7.508, 5.891], [5.548, 6.995, 6.695], [3.584, 1.217, 7.636], [2.572, 1.386, 9.97], [3.217, 6.475, 8.401], [10.375, 5.004, 10.399], [2.878, 2.835, 12.074], [4.425, 10.08, 9.719], [4.626, 9.767, 11.323], [8.229, 2.536, 9.008], [2.497, 7.604, 7.49], [2.445, 1.33, 11.589], [8.548, 8.969, 5.733], [0.393, 4.509, 6.469], [10.31, 8.97, 11.918], [6.854, 7.806, 7.207], [10.115, 5.268, 8.832], [3.948, 1.04, 9.174], [4.494, 8.178, 11.603], [9.142, 8.653, 8.303], [6.147, 5.694, 5.933], [2.276, 0.732, 5.503], [8.913, 0.657, 7.27], [1.344, 4.387, 10.668], [10.33, 0.14, 5.126], [0.919, 0.938, 11.998], [8.212, 4.478, 7.177], [10.219, -0.002, 11.414], [4.796, 1.503, 5.353], [9.177, 4.039, 10.932], [2.027, 4.667, 6.423], [3.059, 6.775, 9.947], [8.752, 0.38, 11.943], [5.152, 2.061, 9.577], [0.05, 9.358, 8.723], [5.299, 3.669, 9.347], [3.497, 0.184, 12.096], [6.097, 10.284, 11.806], [1.951, 7.672, 12.04], [6.69, 4.342, 6.634], [7.545, 0.778, 5.009], [4.416, 7.71, 5.738], [2.776, 3.269, 6.013], [7.339, 0.611, 11.19], [5.593, 3.934, 7.776], [2.401, 5.958, 5.455], [9.656, 5.201, 7.285], [9.346, 6.672, 6.674], [7.218, 2.218, 11.416], [8.824, 0.057, 5.738], [2.872, 4.229, 11.209], [0.601, 7.79, 11.174], [0.841, 8.26, 9.631], [1.202, 10.078, 5.831], [2.55, 5.073, 7.911], [4.798, 6.534, 8.055], [10.267, 6.406, 11.202], [3.406, 5.491, 12.093], [6.364, 1.635, 5.766], [6.591, 4.298, 10.114], [6.475, 1.238, 7.349], [7.845, 3.309, 10.395], [3.366, 1.736, 6.12], [7.773, 1.135, 8.332], [0.888, 9.844, 7.421], [3.34, 7.031, 11.538], [8.456, 7.984, 6.999], [6.737, 3.186, 5.521], [0.219, 4.659, 17.253], [7.441, 0.194, 9.609], [1.851, 8.677, 5.237], [6.347, 0.8, 20.454], [4.126, 2.471, 25.368], [1.064, 4.706, 19.894], [7.564, 2.251, 17.047], [2.385, 6.295, 20.147], [2.375, 1.323, 25.792], [6.825, 4.645, 19.946], [6.223, 2.056, 18.751], [2.373, 10.388, 24.265], [5.878, 10.387, 24.263], [2.184, 6.708, 18.255], [4.126, 3.724, 23.787], [9.995, 7.177, 18.634], [5.878, 9.014, 25.733], [9.376, 9.013, 25.745], [7.637, 8.976, 23.782], [9.995, 9.744, 18.567], [2.374, 6.575, 25.794], [8.853, 3.028, 15.636], [4.126, 0.999, 23.978], [9.373, 5.133, 24.269], [7.625, 6.252, 23.974], [5.877, 1.322, 25.792], [5.749, 8.739, 16.788], [7.524, 3.664, 21.675], [4.125, 7.722, 25.365], [3.981, 3.575, 21.614], [0.618, 8.976, 23.782], [7.628, 3.726, 23.785], [1.843, 2.057, 18.04], [5.91, 5.044, 22.15], [5.802, 10.163, 22.129], [0.625, 1.003, 23.976], [2.372, 5.135, 24.272], [4.124, 6.249, 23.979], [0.777, 3.743, 21.686], [4.044, 3.455, 16.959], [5.877, 3.764, 25.74], [2.383, 2.542, 21.94], [7.628, 1.002, 23.973], [0.02, 3.893, 13.541], [1.601, 10.731, 19.87], [0.624, 3.724, 23.789], [2.371, 9.015, 25.733], [5.876, 6.574, 25.792], [7.628, 2.469, 25.367], [5.876, 5.136, 24.269], [0.64, 6.505, 16.783], [4.127, 8.974, 23.782], [7.936, 10.151, 20.274], [5.709, 2.506, 21.621], [4.05, 8.087, 17.834], [0.127, 2.36, 20.446], [6.044, 1.93, 15.549], [4.106, 5.096, 20.052], [7.627, 7.722, 25.365], [7.903, 4.622, 13.518], [9.371, 3.762, 25.743], [4.181, 9.16, 21.592], [9.519, 0.653, 19.952], [0.622, 7.723, 25.366], [2.393, 5.147, 22.108], [9.372, 6.57, 25.794], [9.376, 10.384, 24.267], [9.375, 1.318, 25.794], [0.623, 6.25, 23.978], [0.349, 3.276, 18.533], [-0.318, 9.942, 21.785], [7.404, 10.672, 17.145], [5.307, 3.839, 18.548], [2.375, 3.764, 25.744], [0.625, 2.469, 25.371], [9.519, 8.436, 17.937], [9.348, 4.542, 22.106], [2.204, 9.774, 22.183], [4.306, 6.485, 16.604], [0.836, 9.02, 22.115], [3.35, 1.827, 14.792], [9.219, 2.061, 18.308], [3.914, 4.202, 9.956], [9.231, 4.364, 14.493], [1.02, 7.698, 21.46], [9.644, 5.868, 15.278], [5.885, 9.691, 18.976], [2.074, 6.2, 15.442], [6.222, 6.362, 20.594], [3.761, 2.627, 19.584], [2.935, 8.389, 16.206], [10.045, 8.304, 16.51], [5.187, 7.366, 21.632], [4.749, 4.078, 14.272], [8.104, 1.98, 20.912], [3.456, 8.127, 19.963], [7.719, 7.017, 20.87], [4.548, 2.838, 15.354], [5.695, 6.904, 19.039], [7.916, 8.409, 17.988], [3.388, 7.05, 15.429], [2.899, 1.006, 19.104], [3.515, 10.43, 17.929], [6.735, 4.035, 17.251], [6.73, 9.438, 17.7], [4.119, 0.357, 20.434], [4.014, 7.235, 14.126]]}, "run_times": ["melt and quench of 2 cells with the learned potential PET-MAD, 64 runs (176 atoms): 3,109 to 8,227 s each on 4 vCPUs (AMD EPYC, Intel Xeon).", "r²SCAN relaxation, 126 runs (176 atoms): 161 to 2,006 s each on 16 vCPUs (AMD EPYC, Intel Xeon).", "HSE06 single point, 3 runs (176 atoms): 823 to 1,023 s each on 16 vCPUs (AMD EPYC)."]}